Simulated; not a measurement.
{"material": "amorphous Al₀.₇Ba₀.₃O₁.₃₅ on 4H-SiC", "family": "amorphous insulators on GaN and silicon carbide", "design": {"channel": "4H-SiC", "host": "Al", "guest": "Ba", "share": 0.3, "nitrogen": 0}, "what": "one periodic stack of amorphous Al₀.₇Ba₀.₃O₁.₃₅ and 4H-SiC(0001), with two interfaces", "formula": "Al30Ba13C120H24O70Si120", "method": "Quenched from the melt with the learned potential PET-MAD, and partly relaxed in r²SCAN with the channel's inner planes held. The barriers use this stack's line-up, HSE06 edges for the channel, and dielectric-dependent PBE0 edges for the vibrating glass. The channel is two mirrored halves, whose backs are capped with hydrogen and face each other across a gap.", "check_against_measurements": {"summary": "Barriers for holes were compared with 18 photoemission values from three groups, mostly of simple oxides on GaN. A change of insulator within one group's values was 0.63 eV off, against 1.03 eV for predicting no change, but among the metal oxides alone it was hardly better than predicting no change. Barriers for electrons failed the same check (1.6 eV off, no better than no change), and oxynitrides, the interface's own dipole and the other properties are unchecked.", "properties": {"barrier for holes": {"bar": "missed, with an error in a change of 0.63 eV, where 0.5 was allowed and predicting no change gives 1.03", "least_change_taken_as_resolved": "0.65 eV"}}, "failed": {"barrier for electrons": "an error in a change of 1.63 eV, against a bar of 0.50 and 1.60 for predicting no change"}}, "known_limit": "Against 12 measured cases on GaN and SiC, ten of this method's conduction edges were within about 0.8 eV, as often high as low. MgO's was about 3 eV too low, and that of an oxide of Al and Ti 1.5 eV too high. So a change in the barrier for electrons between insulators was no better than predicting none.", "caveats": ["By our own rule, a cell is partly crystallised if its cations' strongest Bragg peak is over half a perfect crystal's. Glassy ones have 0.15 to 0.4 of it, and some lie between.", "The hybrid's gaps of these glasses can miss those of real films by about 2 eV either way. Silica's is 9.9 eV against a measured 8.9 (Afanas'ev and Stesmans, 2000), and MgO's barriers on GaN are 2.3 eV for holes and 0.1 for electrons, against a measured 1.2 and 2.8 (Supardan and colleagues, 2019)."], "against_photoemission": "This very pair wasn't compared. In the check's Al₂O₃ on 4H-SiC, the insulator's conduction edge over the channel's valence edge is 0.82 eV below one group's measured value, and the barrier for holes is 0.71 eV above one group's measured value. This design may miss by another amount.", "quench_ps": 13.8, "partly_crystallised": false, "strongest_bragg_peak_of_the_cations": 0.246, "barriers_ev": {"electrons": 1.215, "holes": 2.288}, "r2scan_gap_at_one_k_point_ev": 1.563, "largest_force_left_ev_angstrom": 0.086, "structure_from_learned_potential": {"lattice_angstrom": [[9.228, 5.328, 0.0], [-9.228, 5.328, 0.0], [0.0, 0.0, 47.514]], "sites_fractional": [["Si", 0.9951, 0.497, 0.5756], ["Si", 0.1688, 0.8328, 0.5778], ["Si", 0.0018, 0.0004, 0.58], ["Si", 0.1635, 0.3346, 0.5774], ["Si", 0.3335, 0.667, 0.5669], ["Si", 0.3348, 0.1727, 0.5782], ["Si", 0.5015, 0.5096, 0.5782], ["Si", 0.6692, 0.8392, 0.5789], ["Si", 0.4967, 0.0039, 0.5772], ["Si", 0.6661, 0.3377, 0.5767], ["Si", 0.8375, 0.6725, 0.5764], ["Si", 0.8315, 0.1668, 0.5754], ["C", 0.1636, 0.6634, 0.563], ["C", 0.3325, 0.0026, 0.564], ["C", 0.166, 0.1696, 0.5648], ["C", 0.3314, 0.4985, 0.5629], ["C", 0.5009, 0.8367, 0.5639], ["C", 0.5012, 0.3403, 0.5641], ["C", 0.6691, 0.6737, 0.5645], ["C", 0.834, 0.0013, 0.5643], ["C", 0.665, 0.1685, 0.5637], ["C", 0.8339, 0.5027, 0.5628], ["C", 0.0041, 0.8365, 0.5639], ["C", 0.9976, 0.3332, 0.5631], ["Si", 0.1648, 0.666, 0.5227], ["Si", 0.3329, 0.0012, 0.5243], ["Si", 0.166, 0.1665, 0.5247], ["Si", 0.3329, 0.4981, 0.5228], ["Si", 0.5014, 0.8348, 0.5231], ["Si", 0.5003, 0.3347, 0.5244], ["Si", 0.6676, 0.6683, 0.5244], ["Si", 0.834, 0.9997, 0.5243], ["Si", 0.666, 0.1672, 0.5238], ["Si", 0.8331, 0.5003, 0.5235], ["Si", 0.001, 0.8349, 0.5243], ["Si", 0.9991, 0.3326, 0.5234], ["C", 0.1667, 0.5, 0.5106], ["C", 0.3333, 0.8333, 0.5106], ["C", 0.1667, 1.0, 0.5106], ["C", 0.3333, 0.3333, 0.5106], ["C", 0.5, 0.6667, 0.5106], ["C", 0.5, 0.1667, 0.5106], ["C", 0.6667, 0.5, 0.5106], ["C", 0.8333, 0.8333, 0.5106], ["C", 0.6667, 1.0, 0.5106], ["C", 0.8333, 0.3333, 0.5106], ["C", 0.0, 0.6667, 0.5106], ["C", 0.0, 0.1667, 0.5106], ["Si", 0.1667, 0.5, 0.4708], ["Si", 0.3333, 0.8333, 0.4708], ["Si", 0.1667, 1.0, 0.4708], ["Si", 0.3333, 0.3333, 0.4708], ["Si", 0.5, 0.6667, 0.4708], ["Si", 0.5, 0.1667, 0.4708], ["Si", 0.6667, 0.5, 0.4708], ["Si", 0.8333, 0.8333, 0.4708], ["Si", 0.6667, 1.0, 0.4708], ["Si", 0.8333, 0.3333, 0.4708], ["Si", 0.0, 0.6667, 0.4708], ["Si", 0.0, 0.1667, 0.4708], ["C", 0.1667, 0.6667, 0.4575], ["C", 0.3333, 0.0, 0.4575], ["C", 0.1667, 0.1667, 0.4575], ["C", 0.3333, 0.5, 0.4575], ["C", 0.5, 0.8333, 0.4575], ["C", 0.5, 0.3333, 0.4575], ["C", 0.6667, 0.6667, 0.4575], ["C", 0.8333, 0.0, 0.4575], ["C", 0.6667, 0.1667, 0.4575], ["C", 0.8333, 0.5, 0.4575], ["C", 0.0, 0.8333, 0.4575], ["C", 0.0, 0.3333, 0.4575], ["Si", 0.1667, 0.6667, 0.4178], ["Si", 0.3333, 0.0, 0.4178], ["Si", 0.1667, 0.1667, 0.4178], ["Si", 0.3333, 0.5, 0.4178], ["Si", 0.5, 0.8333, 0.4178], ["Si", 0.5, 0.3333, 0.4178], ["Si", 0.6667, 0.6667, 0.4178], ["Si", 0.8333, 0.0, 0.4178], ["Si", 0.6667, 0.1667, 0.4178], ["Si", 0.8333, 0.5, 0.4178], ["Si", 0.0, 0.8333, 0.4178], ["Si", 0.0, 0.3333, 0.4178], ["C", 1.0, 0.5, 0.4047], ["C", 0.1667, 0.8333, 0.4047], ["C", 0.0, 0.0, 0.4047], ["C", 0.1667, 0.3333, 0.4047], ["C", 0.3333, 0.6667, 0.4047], ["C", 0.3333, 0.1667, 0.4047], ["C", 0.5, 0.5, 0.4047], ["C", 0.6667, 0.8333, 0.4047], ["C", 0.5, 1.0, 0.4047], ["C", 0.6667, 0.3333, 0.4047], ["C", 0.8333, 0.6667, 0.4047], ["C", 0.8333, 0.1667, 0.4047], ["Si", 1.0, 0.5, 0.3648], ["Si", 0.1667, 0.8333, 0.3648], ["Si", 0.0, 0.0, 0.3648], ["Si", 0.1667, 0.3333, 0.3648], ["Si", 0.3333, 0.6667, 0.3648], ["Si", 0.3333, 0.1667, 0.3648], ["Si", 0.5, 0.5, 0.3648], ["Si", 0.6667, 0.8333, 0.3648], ["Si", 0.5, 1.0, 0.3648], ["Si", 0.6667, 0.3333, 0.3648], ["Si", 0.8333, 0.6667, 0.3648], ["Si", 0.8333, 0.1667, 0.3648], ["C", 0.1667, 0.6667, 0.3515], ["C", 0.3333, 0.0, 0.3515], ["C", 0.1667, 0.1667, 0.3515], ["C", 0.3333, 0.5, 0.3515], ["C", 0.5, 0.8333, 0.3515], ["C", 0.5, 0.3333, 0.3515], ["C", 0.6667, 0.6667, 0.3515], ["C", 0.8333, 0.0, 0.3515], ["C", 0.6667, 0.1667, 0.3515], ["C", 0.8333, 0.5, 0.3515], ["C", 0.0, 0.8333, 0.3515], ["C", 0.0, 0.3333, 0.3515], ["H", 0.1667, 0.6667, 0.329], ["H", 0.3333, 0.0, 0.329], ["H", 0.1667, 0.1667, 0.329], ["H", 0.3333, 0.5, 0.329], ["H", 0.5, 0.8333, 0.329], ["H", 0.5, 0.3333, 0.329], ["H", 0.6667, 0.6667, 0.329], ["H", 0.8333, 0.0, 0.329], ["H", 0.6667, 0.1667, 0.329], ["H", 0.8333, 0.5, 0.329], ["H", 0.0, 0.8333, 0.329], ["H", 0.0, 0.3333, 0.329], ["Si", 0.9952, 0.5009, 0.0003], ["Si", 0.1692, 0.8344, 0.0006], ["Si", 0.0031, 0.0025, 0.0014], ["Si", 0.1668, 0.3355, 0.9994], ["Si", 0.3254, 0.661, 0.9967], ["Si", 0.3346, 0.17, 0.9993], ["Si", 0.5045, 0.5087, 0.9993], ["Si", 0.674, 0.8364, 0.999], ["Si", 0.5038, 0.0064, 0.9982], ["Si", 0.6685, 0.339, 0.0023], ["Si", 0.8332, 0.6658, 0.0002], ["Si", 0.835, 0.167, 0.0016], ["C", 0.1654, 0.6659, 0.0128], ["C", 0.3373, 0.0037, 0.0128], ["C", 0.1686, 0.1699, 0.0132], ["C", 0.3337, 0.5022, 0.0124], ["C", 0.4993, 0.833, 0.0093], ["C", 0.4996, 0.3371, 0.0126], ["C", 0.6703, 0.6712, 0.0137], ["C", 0.8359, 0.0015, 0.0138], ["C", 0.6673, 0.1688, 0.0138], ["C", 0.8342, 0.503, 0.0146], ["C", 0.0008, 0.8339, 0.0132], ["C", 0.0005, 0.336, 0.0132], ["Si", 0.1667, 0.6663, 0.0527], ["Si", 0.3346, 0.001, 0.0527], ["Si", 0.1673, 0.1676, 0.053], ["Si", 0.3334, 0.5008, 0.0524], ["Si", 0.4992, 0.8326, 0.0516], ["Si", 0.4993, 0.3338, 0.0528], ["Si", 0.6673, 0.6676, 0.053], ["Si", 0.8337, 0.9998, 0.0534], ["Si", 0.6662, 0.1666, 0.0533], ["Si", 0.8339, 0.5008, 0.0537], ["Si", 0.9998, 0.8332, 0.0531], ["Si", 0.0004, 0.3341, 0.053], ["C", 0.1667, 0.5, 0.0661], ["C", 0.3333, 0.8333, 0.0661], ["C", 0.1667, 1.0, 0.0661], ["C", 0.3333, 0.3333, 0.0661], ["C", 0.5, 0.6667, 0.0661], ["C", 0.5, 0.1667, 0.0661], ["C", 0.6667, 0.5, 0.0661], ["C", 0.8333, 0.8333, 0.0661], ["C", 0.6667, 1.0, 0.0661], ["C", 0.8333, 0.3333, 0.0661], ["C", 0.0, 0.6667, 0.0661], ["C", 0.0, 0.1667, 0.0661], ["Si", 0.1667, 0.5, 0.106], ["Si", 0.3333, 0.8333, 0.106], ["Si", 0.1667, 1.0, 0.106], ["Si", 0.3333, 0.3333, 0.106], ["Si", 0.5, 0.6667, 0.106], ["Si", 0.5, 0.1667, 0.106], ["Si", 0.6667, 0.5, 0.106], ["Si", 0.8333, 0.8333, 0.106], ["Si", 0.6667, 1.0, 0.106], ["Si", 0.8333, 0.3333, 0.106], ["Si", 0.0, 0.6667, 0.106], ["Si", 0.0, 0.1667, 0.106], ["C", 0.1667, 0.6667, 0.1193], ["C", 0.3333, 0.0, 0.1193], ["C", 0.1667, 0.1667, 0.1193], ["C", 0.3333, 0.5, 0.1193], ["C", 0.5, 0.8333, 0.1193], ["C", 0.5, 0.3333, 0.1193], ["C", 0.6667, 0.6667, 0.1193], ["C", 0.8333, 0.0, 0.1193], ["C", 0.6667, 0.1667, 0.1193], ["C", 0.8333, 0.5, 0.1193], ["C", 0.0, 0.8333, 0.1193], ["C", 0.0, 0.3333, 0.1193], ["Si", 0.1667, 0.6667, 0.159], ["Si", 0.3333, 0.0, 0.159], ["Si", 0.1667, 0.1667, 0.159], ["Si", 0.3333, 0.5, 0.159], ["Si", 0.5, 0.8333, 0.159], ["Si", 0.5, 0.3333, 0.159], ["Si", 0.6667, 0.6667, 0.159], ["Si", 0.8333, 0.0, 0.159], ["Si", 0.6667, 0.1667, 0.159], ["Si", 0.8333, 0.5, 0.159], ["Si", 0.0, 0.8333, 0.159], ["Si", 0.0, 0.3333, 0.159], ["C", 1.0, 0.5, 0.1721], ["C", 0.1667, 0.8333, 0.1721], ["C", 0.0, 0.0, 0.1721], ["C", 0.1667, 0.3333, 0.1721], ["C", 0.3333, 0.6667, 0.1721], ["C", 0.3333, 0.1667, 0.1721], ["C", 0.5, 0.5, 0.1721], ["C", 0.6667, 0.8333, 0.1721], ["C", 0.5, 1.0, 0.1721], ["C", 0.6667, 0.3333, 0.1721], ["C", 0.8333, 0.6667, 0.1721], ["C", 0.8333, 0.1667, 0.1721], ["Si", 1.0, 0.5, 0.212], ["Si", 0.1667, 0.8333, 0.212], ["Si", 0.0, 0.0, 0.212], ["Si", 0.1667, 0.3333, 0.212], ["Si", 0.3333, 0.6667, 0.212], ["Si", 0.3333, 0.1667, 0.212], ["Si", 0.5, 0.5, 0.212], ["Si", 0.6667, 0.8333, 0.212], ["Si", 0.5, 1.0, 0.212], ["Si", 0.6667, 0.3333, 0.212], ["Si", 0.8333, 0.6667, 0.212], ["Si", 0.8333, 0.1667, 0.212], ["C", 0.1667, 0.6667, 0.2252], ["C", 0.3333, 0.0, 0.2252], ["C", 0.1667, 0.1667, 0.2252], ["C", 0.3333, 0.5, 0.2252], ["C", 0.5, 0.8333, 0.2252], ["C", 0.5, 0.3333, 0.2252], ["C", 0.6667, 0.6667, 0.2252], ["C", 0.8333, 0.0, 0.2252], ["C", 0.6667, 0.1667, 0.2252], ["C", 0.8333, 0.5, 0.2252], ["C", 0.0, 0.8333, 0.2252], ["C", 0.0, 0.3333, 0.2252], ["H", 0.1667, 0.6667, 0.2478], ["H", 0.3333, 0.0, 0.2478], ["H", 0.1667, 0.1667, 0.2478], ["H", 0.3333, 0.5, 0.2478], ["H", 0.5, 0.8333, 0.2478], ["H", 0.5, 0.3333, 0.2478], ["H", 0.6667, 0.6667, 0.2478], ["H", 0.8333, 0.0, 0.2478], ["H", 0.6667, 0.1667, 0.2478], ["H", 0.8333, 0.5, 0.2478], ["H", 0.0, 0.8333, 0.2478], ["H", 0.0, 0.3333, 0.2478], ["O", 0.9834, 0.4959, 0.9648], ["Al", 0.5586, 0.0613, 0.6894], ["Al", 0.6347, 0.191, 0.8114], ["O", 0.1586, 0.3445, 0.9652], ["Ba", 0.0155, 0.453, 0.8475], ["O", 0.2817, 0.2762, 0.6945], ["Al", 0.7473, 0.5378, 0.889], ["O", 0.764, 0.9134, 0.7868], ["O", 0.6627, 0.1313, 0.7216], ["O", 0.9782, 0.9224, 0.7594], ["O", 0.6333, 0.9022, 0.8802], ["O", 0.1748, 0.6739, 0.7301], ["O", 0.9138, 0.1081, 0.9182], ["Al", 0.6653, 0.021, 0.6275], ["Ba", 0.3718, 0.3875, 0.9197], ["O", 0.62, 0.3805, 0.8714], ["O", 0.3445, 0.1817, 0.6117], ["O", 0.5341, 0.7309, 0.8121], ["Al", 0.6731, 0.6663, 0.9425], ["O", 0.4693, 0.1606, 0.6838], ["O", 0.431, 0.5983, 0.8679], ["Al", 0.9423, 0.9517, 0.7945], ["O", 0.5067, 0.8677, 0.7663], ["Al", 0.1715, 0.9953, 0.9519], ["O", 0.1505, 0.9509, 0.9174], ["O", 0.1491, 0.3549, 0.6113], ["O", 0.2096, 0.7517, 0.6743], ["O", 0.8421, 0.662, 0.6104], ["Ba", 0.4956, 0.3745, 0.6471], ["Al", 0.6767, 0.6979, 0.7992], ["O", 0.6724, 0.6529, 0.7629], ["O", 0.5867, 0.5261, 0.8197], ["Al", 0.6638, 0.0615, 0.8652], ["O", 0.8566, 0.7816, 0.8147], ["O", 0.9208, 0.6126, 0.9097], ["O", 0.7947, 0.5254, 0.6602], ["O", 0.1806, 0.8051, 0.6105], ["Ba", 0.3112, 0.2664, 0.7904], ["O", 0.7216, 0.4078, 0.7399], ["Al", 0.9881, 0.3213, 0.6284], ["O", 0.8445, 0.8187, 0.9239], ["O", 0.9953, 0.3432, 0.6636], ["Al", 0.1268, 0.4752, 0.9486], ["O", 0.5445, 0.6828, 0.92], ["O", 0.5184, 0.0793, 0.8782], ["O", 0.6656, 0.8647, 0.6133], ["O", 0.4257, 0.1814, 0.741], ["O", 0.8217, 0.1529, 0.9673], ["O", 0.2872, 0.6367, 0.9623], ["Al", 0.8057, 0.8204, 0.7431], ["O", 0.8309, 0.1713, 0.6115], ["Ba", 0.9365, 0.4994, 0.6994], ["Al", 0.9864, 0.8057, 0.9063], ["Al", 0.5968, 0.9445, 0.7349], ["O", 0.8449, 0.2148, 0.8722], ["Ba", 0.2906, 0.6549, 0.6366], ["O", 0.5284, 0.0357, 0.9631], ["Ba", 0.0703, 0.1098, 0.8675], ["O", 0.3467, 0.5895, 0.6927], ["O", 0.8204, 0.6423, 0.9659], ["O", 0.7239, 0.6838, 0.8733], ["O", 0.5231, 0.5341, 0.9659], ["O", 0.6665, 0.5068, 0.9234], ["Al", 0.8169, 0.4961, 0.9418], ["O", 0.083, 0.419, 0.9134], ["O", 0.8508, 0.5671, 0.8517], ["O", 0.458, 0.8903, 0.7079], ["Al", 0.681, 0.5437, 0.7344], ["Al", 0.2969, 0.7199, 0.7023], ["Ba", 0.4139, 0.8505, 0.9193], ["Al", 0.5915, 0.7251, 0.8848], ["Al", 0.907, 0.2606, 0.9081], ["O", 0.999, 0.9902, 0.6134], ["O", 0.7805, 0.3612, 0.8181], ["Al", 0.3467, 0.4497, 0.712], ["O", 0.7084, 0.8445, 0.9647], ["O", 0.8237, 0.6991, 0.7186], ["Al", 0.6096, 0.2239, 0.7468], ["O", 0.3236, 0.2161, 0.8773], ["O", 0.014, 0.0046, 0.9661], ["Ba", 0.7982, 0.7847, 0.6611], ["O", 0.637, 0.0381, 0.8265], ["O", 0.272, 0.4127, 0.7452], ["O", 0.0171, 0.963, 0.6851], ["O", 0.0745, 0.0929, 0.8123], ["Al", 0.4377, 0.5658, 0.833], ["O", 0.27, 0.4615, 0.8173], ["O", 0.6186, 0.1436, 0.7771], ["Al", 0.8645, 0.9724, 0.9425], ["Al", 0.6939, 0.1951, 0.9533], ["Ba", 0.9885, 0.1588, 0.7023], ["Al", 0.4695, 0.2043, 0.8662], ["Al", 0.871, 0.7381, 0.8495], ["O", 0.4879, 0.5341, 0.611], ["Al", 0.8327, 0.5089, 0.6262], ["O", 0.175, 0.8469, 0.9667], ["O", 0.6852, 0.3438, 0.9678], ["O", 0.7373, 0.9152, 0.7252], ["Ba", 0.1471, 0.9013, 0.724], ["Ba", 0.2824, 0.6126, 0.7726], ["O", 0.9793, 0.4801, 0.6117], ["Al", 0.6756, 0.4286, 0.8352], ["O", 0.6575, 0.0371, 0.6631], ["O", 0.3174, 0.1589, 0.9647], ["O", 0.0129, 0.853, 0.87], ["O", 0.5099, 0.0033, 0.6113], ["Al", 0.4246, 0.2569, 0.7087], ["O", 0.5241, 0.457, 0.7126], ["O", 0.7832, 0.3055, 0.9243], ["Al", 0.6075, 0.9138, 0.7979], ["O", 0.5064, 0.2292, 0.8278], ["O", 0.6827, 0.354, 0.611], ["Ba", 0.1989, 0.9832, 0.6474]]}, "structure_after_r2scan": {"lattice_angstrom": [[9.228, 5.328, 0.0], [-9.228, 5.328, 0.0], [0.0, 0.0, 47.514]], "sites_fractional": [["Si", 0.9941, 0.4936, 0.5759], ["Si", 0.1685, 0.8302, 0.5776], ["Si", 0.0014, 0.9988, 0.5799], ["Si", 0.163, 0.3321, 0.5774], ["Si", 0.3332, 0.6652, 0.567], ["Si", 0.3334, 0.1686, 0.5784], ["Si", 0.5011, 0.5051, 0.5788], ["Si", 0.6687, 0.835, 0.5784], ["Si", 0.4971, 0.0015, 0.5772], ["Si", 0.6647, 0.3344, 0.5766], ["Si", 0.8369, 0.6699, 0.577], ["Si", 0.8306, 0.1637, 0.5753], ["C", 0.1628, 0.6606, 0.563], ["C", 0.3323, 0.0001, 0.5641], ["C", 0.166, 0.1678, 0.5647], ["C", 0.3317, 0.4972, 0.5633], ["C", 0.5006, 0.8343, 0.5636], ["C", 0.4996, 0.3365, 0.5643], ["C", 0.6684, 0.6696, 0.5647], ["C", 0.8334, 0.999, 0.5641], ["C", 0.6649, 0.1665, 0.5636], ["C", 0.8332, 0.5005, 0.5631], ["C", 0.0031, 0.8341, 0.5641], ["C", 0.997, 0.3306, 0.5632], ["Si", 0.1646, 0.6654, 0.5227], ["Si", 0.333, 0.0008, 0.5244], ["Si", 0.166, 0.1663, 0.5248], ["Si", 0.3331, 0.4979, 0.523], ["Si", 0.5013, 0.8345, 0.523], ["Si", 0.5001, 0.3341, 0.5245], ["Si", 0.6677, 0.6674, 0.5246], ["Si", 0.8339, 0.9992, 0.5243], ["Si", 0.6658, 0.1669, 0.5239], ["Si", 0.8331, 0.4999, 0.5237], ["Si", 0.0009, 0.8345, 0.5245], ["Si", 0.9989, 0.332, 0.5235], ["C", 0.1667, 0.5, 0.5106], ["C", 0.3333, 0.8333, 0.5106], ["C", 0.1667, 1.0, 0.5106], ["C", 0.3333, 0.3333, 0.5106], ["C", 0.5, 0.6667, 0.5106], ["C", 0.5, 0.1667, 0.5106], ["C", 0.6667, 0.5, 0.5106], ["C", 0.8333, 0.8333, 0.5106], ["C", 0.6667, 1.0, 0.5106], ["C", 0.8333, 0.3333, 0.5106], ["C", 0.0, 0.6667, 0.5106], ["C", 0.0, 0.1667, 0.5106], ["Si", 0.1667, 0.5, 0.4708], ["Si", 0.3333, 0.8333, 0.4708], ["Si", 0.1667, 1.0, 0.4708], ["Si", 0.3333, 0.3333, 0.4708], ["Si", 0.5, 0.6667, 0.4708], ["Si", 0.5, 0.1667, 0.4708], ["Si", 0.6667, 0.5, 0.4708], ["Si", 0.8333, 0.8333, 0.4708], ["Si", 0.6667, 1.0, 0.4708], ["Si", 0.8333, 0.3333, 0.4708], ["Si", 0.0, 0.6667, 0.4708], ["Si", 0.0, 0.1667, 0.4708], ["C", 0.1667, 0.6667, 0.4575], ["C", 0.3333, 0.0, 0.4575], ["C", 0.1667, 0.1667, 0.4575], ["C", 0.3333, 0.5, 0.4575], ["C", 0.5, 0.8333, 0.4575], ["C", 0.5, 0.3333, 0.4575], ["C", 0.6667, 0.6667, 0.4575], ["C", 0.8333, 0.0, 0.4575], ["C", 0.6667, 0.1667, 0.4575], ["C", 0.8333, 0.5, 0.4575], ["C", 0.0, 0.8333, 0.4575], ["C", 0.0, 0.3333, 0.4575], ["Si", 0.1667, 0.6667, 0.4178], ["Si", 0.3333, 0.0, 0.4178], ["Si", 0.1667, 0.1667, 0.4178], ["Si", 0.3333, 0.5, 0.4178], ["Si", 0.5, 0.8333, 0.4178], ["Si", 0.5, 0.3333, 0.4178], ["Si", 0.6667, 0.6667, 0.4178], ["Si", 0.8333, 0.0, 0.4178], ["Si", 0.6667, 0.1667, 0.4178], ["Si", 0.8333, 0.5, 0.4178], ["Si", 0.0, 0.8333, 0.4178], ["Si", 0.0, 0.3333, 0.4178], ["C", 1.0, 0.5, 0.4047], ["C", 0.1667, 0.8333, 0.4047], ["C", 0.0, 0.0, 0.4047], ["C", 0.1667, 0.3333, 0.4047], ["C", 0.3333, 0.6667, 0.4047], ["C", 0.3333, 0.1667, 0.4047], ["C", 0.5, 0.5, 0.4047], ["C", 0.6667, 0.8333, 0.4047], ["C", 0.5, 1.0, 0.4047], ["C", 0.6667, 0.3333, 0.4047], ["C", 0.8333, 0.6667, 0.4047], ["C", 0.8333, 0.1667, 0.4047], ["Si", 1.0, 0.5, 0.3648], ["Si", 0.1667, 0.8333, 0.3648], ["Si", 0.0, 0.0, 0.3648], ["Si", 0.1667, 0.3333, 0.3648], ["Si", 0.3333, 0.6667, 0.3648], ["Si", 0.3333, 0.1667, 0.3648], ["Si", 0.5, 0.5, 0.3648], ["Si", 0.6667, 0.8333, 0.3648], ["Si", 0.5, 1.0, 0.3648], ["Si", 0.6667, 0.3333, 0.3648], ["Si", 0.8333, 0.6667, 0.3648], ["Si", 0.8333, 0.1667, 0.3648], ["C", 0.1667, 0.6667, 0.3515], ["C", 0.3333, 0.0, 0.3515], ["C", 0.1667, 0.1667, 0.3515], ["C", 0.3333, 0.5, 0.3515], ["C", 0.5, 0.8333, 0.3515], ["C", 0.5, 0.3333, 0.3515], ["C", 0.6667, 0.6667, 0.3515], ["C", 0.8333, 0.0, 0.3515], ["C", 0.6667, 0.1667, 0.3515], ["C", 0.8333, 0.5, 0.3515], ["C", 0.0, 0.8333, 0.3515], ["C", 0.0, 0.3333, 0.3515], ["H", 0.1667, 0.6667, 0.329], ["H", 0.3333, 0.0, 0.329], ["H", 0.1667, 0.1667, 0.329], ["H", 0.3333, 0.5, 0.329], ["H", 0.5, 0.8333, 0.329], ["H", 0.5, 0.3333, 0.329], ["H", 0.6667, 0.6667, 0.329], ["H", 0.8333, 0.0, 0.329], ["H", 0.6667, 0.1667, 0.329], ["H", 0.8333, 0.5, 0.329], ["H", 0.0, 0.8333, 0.329], ["H", 0.0, 0.3333, 0.329], ["Si", 0.9949, 0.499, 0.0004], ["Si", 0.1683, 0.8326, 0.0005], ["Si", 0.0016, 0.9999, 0.0015], ["Si", 0.1661, 0.3334, 0.9996], ["Si", 0.325, 0.6591, 0.997], ["Si", 0.3329, 0.1672, 0.9994], ["Si", 0.5032, 0.5052, 0.9995], ["Si", 0.6725, 0.8338, 0.999], ["Si", 0.5026, 0.004, 0.9983], ["Si", 0.6676, 0.3362, 0.0023], ["Si", 0.8318, 0.663, 0.0002], ["Si", 0.8341, 0.1648, 0.0016], ["C", 0.1648, 0.6646, 0.0128], ["C", 0.3363, 0.0015, 0.0129], ["C", 0.1673, 0.1678, 0.0133], ["C", 0.3334, 0.5002, 0.0125], ["C", 0.4988, 0.8313, 0.0094], ["C", 0.4989, 0.3344, 0.0126], ["C", 0.6691, 0.6689, 0.0137], ["C", 0.8348, 0.9993, 0.0138], ["C", 0.6666, 0.1668, 0.0139], ["C", 0.8334, 0.5006, 0.0145], ["C", 0.9997, 0.8316, 0.0132], ["C", 0.9997, 0.3341, 0.0133], ["Si", 0.1665, 0.666, 0.0527], ["Si", 0.3345, 0.0006, 0.0526], ["Si", 0.167, 0.1672, 0.0529], ["Si", 0.3333, 0.5004, 0.0524], ["Si", 0.4991, 0.8322, 0.0516], ["Si", 0.4991, 0.3332, 0.0527], ["Si", 0.6672, 0.6673, 0.0529], ["Si", 0.8335, 0.9994, 0.0533], ["Si", 0.6661, 0.1663, 0.0533], ["Si", 0.8338, 0.5004, 0.0536], ["Si", 0.9995, 0.8325, 0.0529], ["Si", 0.0001, 0.3337, 0.053], ["C", 0.1667, 0.5, 0.0661], ["C", 0.3333, 0.8333, 0.0661], ["C", 0.1667, 1.0, 0.0661], ["C", 0.3333, 0.3333, 0.0661], ["C", 0.5, 0.6667, 0.0661], ["C", 0.5, 0.1667, 0.0661], ["C", 0.6667, 0.5, 0.0661], ["C", 0.8333, 0.8333, 0.0661], ["C", 0.6667, 1.0, 0.0661], ["C", 0.8333, 0.3333, 0.0661], ["C", 0.0, 0.6667, 0.0661], ["C", 0.0, 0.1667, 0.0661], ["Si", 0.1667, 0.5, 0.106], ["Si", 0.3333, 0.8333, 0.106], ["Si", 0.1667, 1.0, 0.106], ["Si", 0.3333, 0.3333, 0.106], ["Si", 0.5, 0.6667, 0.106], ["Si", 0.5, 0.1667, 0.106], ["Si", 0.6667, 0.5, 0.106], ["Si", 0.8333, 0.8333, 0.106], ["Si", 0.6667, 1.0, 0.106], ["Si", 0.8333, 0.3333, 0.106], ["Si", 0.0, 0.6667, 0.106], ["Si", 0.0, 0.1667, 0.106], ["C", 0.1667, 0.6667, 0.1193], ["C", 0.3333, 0.0, 0.1193], ["C", 0.1667, 0.1667, 0.1193], ["C", 0.3333, 0.5, 0.1193], ["C", 0.5, 0.8333, 0.1193], ["C", 0.5, 0.3333, 0.1193], ["C", 0.6667, 0.6667, 0.1193], ["C", 0.8333, 0.0, 0.1193], ["C", 0.6667, 0.1667, 0.1193], ["C", 0.8333, 0.5, 0.1193], ["C", 0.0, 0.8333, 0.1193], ["C", 0.0, 0.3333, 0.1193], ["Si", 0.1667, 0.6667, 0.159], ["Si", 0.3333, 0.0, 0.159], ["Si", 0.1667, 0.1667, 0.159], ["Si", 0.3333, 0.5, 0.159], ["Si", 0.5, 0.8333, 0.159], ["Si", 0.5, 0.3333, 0.159], ["Si", 0.6667, 0.6667, 0.159], ["Si", 0.8333, 0.0, 0.159], ["Si", 0.6667, 0.1667, 0.159], ["Si", 0.8333, 0.5, 0.159], ["Si", 0.0, 0.8333, 0.159], ["Si", 0.0, 0.3333, 0.159], ["C", 1.0, 0.5, 0.1721], ["C", 0.1667, 0.8333, 0.1721], ["C", 0.0, 0.0, 0.1721], ["C", 0.1667, 0.3333, 0.1721], ["C", 0.3333, 0.6667, 0.1721], ["C", 0.3333, 0.1667, 0.1721], ["C", 0.5, 0.5, 0.1721], ["C", 0.6667, 0.8333, 0.1721], ["C", 0.5, 1.0, 0.1721], ["C", 0.6667, 0.3333, 0.1721], ["C", 0.8333, 0.6667, 0.1721], ["C", 0.8333, 0.1667, 0.1721], ["Si", 1.0, 0.5, 0.212], ["Si", 0.1667, 0.8333, 0.212], ["Si", 0.0, 0.0, 0.212], ["Si", 0.1667, 0.3333, 0.212], ["Si", 0.3333, 0.6667, 0.212], ["Si", 0.3333, 0.1667, 0.212], ["Si", 0.5, 0.5, 0.212], ["Si", 0.6667, 0.8333, 0.212], ["Si", 0.5, 1.0, 0.212], ["Si", 0.6667, 0.3333, 0.212], ["Si", 0.8333, 0.6667, 0.212], ["Si", 0.8333, 0.1667, 0.212], ["C", 0.1667, 0.6667, 0.2252], ["C", 0.3333, 0.0, 0.2252], ["C", 0.1667, 0.1667, 0.2252], ["C", 0.3333, 0.5, 0.2252], ["C", 0.5, 0.8333, 0.2252], ["C", 0.5, 0.3333, 0.2252], ["C", 0.6667, 0.6667, 0.2252], ["C", 0.8333, 0.0, 0.2252], ["C", 0.6667, 0.1667, 0.2252], ["C", 0.8333, 0.5, 0.2252], ["C", 0.0, 0.8333, 0.2252], ["C", 0.0, 0.3333, 0.2252], ["H", 0.1667, 0.6667, 0.2478], ["H", 0.3333, 0.0, 0.2478], ["H", 0.1667, 0.1667, 0.2478], ["H", 0.3333, 0.5, 0.2478], ["H", 0.5, 0.8333, 0.2478], ["H", 0.5, 0.3333, 0.2478], ["H", 0.6667, 0.6667, 0.2478], ["H", 0.8333, 0.0, 0.2478], ["H", 0.6667, 0.1667, 0.2478], ["H", 0.8333, 0.5, 0.2478], ["H", 0.0, 0.8333, 0.2478], ["H", 0.0, 0.3333, 0.2478], ["O", 0.9832, 0.493, 0.9648], ["Al", 0.5564, 0.0332, 0.6893], ["Al", 0.6381, 0.1736, 0.813], ["O", 0.1582, 0.3418, 0.9654], ["Ba", 0.0139, 0.4415, 0.8469], ["O", 0.2767, 0.2407, 0.6983], ["Al", 0.7463, 0.5254, 0.889], ["O", 0.7588, 0.8999, 0.7846], ["O", 0.6574, 0.0889, 0.7223], ["O", 0.9735, 0.8968, 0.7589], ["O", 0.6391, 0.8943, 0.8829], ["O", 0.1707, 0.6446, 0.729], ["O", 0.9157, 0.1021, 0.9186], ["Al", 0.6674, 0.0118, 0.6271], ["Ba", 0.3697, 0.3735, 0.9208], ["O", 0.6252, 0.3671, 0.8709], ["O", 0.3396, 0.1713, 0.612], ["O", 0.5288, 0.7205, 0.8106], ["Al", 0.6703, 0.6564, 0.9428], ["O", 0.4688, 0.1343, 0.6848], ["O", 0.4305, 0.597, 0.8674], ["Al", 0.9355, 0.9366, 0.7933], ["O", 0.4987, 0.835, 0.7631], ["Al", 0.1684, 0.9918, 0.9518], ["O", 0.1424, 0.9496, 0.9172], ["O", 0.1487, 0.3521, 0.6114], ["O", 0.2, 0.7111, 0.6732], ["O", 0.8422, 0.6577, 0.6111], ["Ba", 0.4901, 0.3539, 0.648], ["Al", 0.6705, 0.6869, 0.7987], ["O", 0.6752, 0.6271, 0.7637], ["O", 0.5832, 0.5146, 0.8199], ["Al", 0.6655, 0.048, 0.8662], ["O", 0.8491, 0.7713, 0.8147], ["O", 0.9208, 0.6072, 0.9097], ["O", 0.7873, 0.5089, 0.6604], ["O", 0.1807, 0.8008, 0.6102], ["Ba", 0.3093, 0.2521, 0.7923], ["O", 0.7144, 0.3645, 0.7433], ["Al", 0.9866, 0.3138, 0.6285], ["O", 0.8387, 0.809, 0.9239], ["O", 0.9848, 0.3173, 0.6639], ["Al", 0.1274, 0.4722, 0.9488], ["O", 0.5389, 0.6667, 0.9202], ["O", 0.5192, 0.0665, 0.8785], ["O", 0.6628, 0.8552, 0.6127], ["O", 0.4235, 0.1392, 0.7424], ["O", 0.8194, 0.1493, 0.9675], ["O", 0.2866, 0.6337, 0.9626], ["Al", 0.8055, 0.7847, 0.7421], ["O", 0.8295, 0.1655, 0.6113], ["Ba", 0.9309, 0.4762, 0.6988], ["Al", 0.9817, 0.7996, 0.9062], ["Al", 0.5891, 0.8965, 0.7316], ["O", 0.8462, 0.2052, 0.8725], ["Ba", 0.2987, 0.6528, 0.6337], ["O", 0.5263, 0.0318, 0.9632], ["Ba", 0.0714, 0.1034, 0.8671], ["O", 0.3468, 0.5543, 0.6939], ["O", 0.8173, 0.6365, 0.9659], ["O", 0.7188, 0.668, 0.8735], ["O", 0.5213, 0.5262, 0.9661], ["O", 0.6656, 0.4962, 0.9234], ["Al", 0.8171, 0.4906, 0.9422], ["O", 0.0831, 0.4135, 0.9137], ["O", 0.8511, 0.558, 0.8507], ["O", 0.4546, 0.8541, 0.7044], ["Al", 0.6806, 0.5055, 0.7375], ["Al", 0.2905, 0.6821, 0.7011], ["Ba", 0.4137, 0.8412, 0.9197], ["Al", 0.5898, 0.714, 0.8854], ["Al", 0.9083, 0.2542, 0.9084], ["O", 0.0001, 0.9928, 0.6133], ["O", 0.7791, 0.3493, 0.8166], ["Al", 0.3462, 0.4185, 0.7147], ["O", 0.7053, 0.8388, 0.9646], ["O", 0.8255, 0.6561, 0.7204], ["Al", 0.6055, 0.1777, 0.7485], ["O", 0.3268, 0.2076, 0.8765], ["O", 0.0108, 0.9994, 0.9663], ["Ba", 0.7742, 0.7528, 0.6658], ["O", 0.6405, 0.0215, 0.828], ["O", 0.2764, 0.3926, 0.7481], ["O", 0.0047, 0.9278, 0.6863], ["O", 0.0674, 0.078, 0.8113], ["Al", 0.4367, 0.5586, 0.8328], ["O", 0.2663, 0.4458, 0.8185], ["O", 0.6201, 0.0994, 0.7798], ["Al", 0.8617, 0.9637, 0.9424], ["Al", 0.6918, 0.19, 0.9532], ["Ba", 0.9816, 0.1313, 0.7017], ["Al", 0.4719, 0.1921, 0.8663], ["Al", 0.8654, 0.7269, 0.8493], ["O", 0.4881, 0.522, 0.612], ["Al", 0.8292, 0.5021, 0.626], ["O", 0.1741, 0.845, 0.9666], ["O", 0.6854, 0.3394, 0.9678], ["O", 0.727, 0.8636, 0.7217], ["Ba", 0.1485, 0.8754, 0.7245], ["Ba", 0.2695, 0.5905, 0.7737], ["O", 0.9765, 0.4732, 0.6121], ["Al", 0.676, 0.418, 0.8345], ["O", 0.6602, 0.0182, 0.6629], ["O", 0.3144, 0.1548, 0.9648], ["O", 0.0064, 0.844, 0.8698], ["O", 0.5126, 0.9986, 0.6113], ["Al", 0.424, 0.2241, 0.711], ["O", 0.523, 0.4223, 0.7155], ["O", 0.7837, 0.2991, 0.9242], ["Al", 0.6059, 0.9129, 0.7946], ["O", 0.5077, 0.2133, 0.8276], ["O", 0.6792, 0.3489, 0.6108], ["Ba", 0.1835, 0.9683, 0.6468]]}, "definitions": "The barrier for holes is the channel's valence edge less the insulator's, and that for electrons is the insulator's conduction edge less the channel's. By our own rule, the glass's valence edge passes over one filled level for every 20 anions, which in oxides usually puts it 0.2 to 0.7 eV under the highest, and with nitrogen can put it further. Its conduction edge passes over up to as many empty levels that are spread over fewer than ten atoms.", "run_times": ["r²SCAN and HSE06 on the channel's crystal (8 atoms): 8 s on 16 vCPUs (Intel Xeon).", "melt, quench and vibrations of the glass with PET-MAD, 6 runs (113 atoms): 2,068 to 2,404 s each on 4 vCPUs (AMD EPYC).", "r²SCAN relaxation of the glass in the DFT code, 6 runs (113 atoms): 82 to 566 s each on 16 vCPUs (AMD EPYC, Intel Xeon).", "levels of the glass in the DFT code, once with HSE06 and twice with dielectric-dependent PBE0, 6 runs (113 atoms): 191 to 812 s each on 16 vCPUs (AMD EPYC, Intel Xeon).", "melt and quench of the insulator on the channel with PET-MAD, 10 runs (281 atoms): 620 to 1,746 s each on 16 vCPUs (AMD EPYC, Intel Xeon).", "r²SCAN relaxation of the stack in the DFT code, 10 runs (377 atoms): 196 to 502 s each on 16 vCPUs (Intel Xeon)."]}